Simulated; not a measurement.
{"formula": "YPtSn3", "space_group": "Cmmm", "property": "relaxed structure and formation energy", "method": {"name": "r²SCAN", "program": "our DFT code", "known_error": "On alloys and other crystals with few anions or none in our tests, it missed measured formation enthalpies by 0.05 eV per atom and volumes by 1.5% on average. Its competing phases and elements may have used any of our builds. Put on one zero, their energies agreed within 0.13 meV per atom in nine of ten, but about one magnetic run in fifty ended in another state."}, "notes": ["A learned potential took the relaxation's first steps, and DFT finished it. No distortion of lower symmetry was looked for, except any that an order of spins or orbitals brings, so the crystal may be unstable against one.", "The values with spin–orbit coupling rest on a further run, with no atom moved. All the others leave it out. In our tests on six compounds, our DFT code and VASP differed by 0.01 eV per atom on average in the coupling's effect on the formation energy.", "The hull is built from a list of measured and predicted phases of these elements, in the same method. Most of those were relaxed by a learned potential and then loosely by DFT, which in a few left the potential's cell as it was.", "In our tests the cohesive energies of 22 transition metals missed by 0.4 eV per atom on average, and a compound carries its elements' errors in proportion.", "The states at the Fermi level are averaged over about 0.1 eV.", "A label such as Sn1 counts that element's sites, in the structure's order.", "The formation energy is relative to hcp Y (ferromagnetic in r²SCAN, unlike the real metal; the moments lower that metal by about 40 meV per Y atom), fcc Pt and grey Sn.", "Our list of phases has no other structure of this formula, so none was compared.", "r²SCAN puts grey tin, the reference for Sn, about 0.1 eV per atom too far below white tin, the metal (against the real difference in Mehl et al., arXiv:2010.07168). So a metal's formation energy can be about 0.1 eV too high for each Sn atom, as our fit to measured intermetallics also finds, with a wide scatter. That changes its energy above the hull only where elemental Sn is a competing phase."], "values": {"formation_energy_eV_per_atom": -0.587, "energy_above_hull_meV_per_atom": 123, "cohesive_energy_eV_per_atom": 4.5, "band_gap_eV": 0.0, "states_at_fermi_level_per_eV_per_atom": 0.26, "unenhanced_sommerfeld_coefficient_mJ_per_K2_per_mol_of_atoms": 0.62, "density_g_per_cm3": 8.56, "volume_Å3_per_atom": 24.84, "magnetic_order": "none", "formation_energy_with_spin_orbit_eV_per_atom": -0.574, "band_gap_with_spin_orbit_eV": 0.0, "states_at_fermi_level_with_spin_orbit_per_eV_per_atom": 0.27, "dimensions_of_bonding": 3, "is_polar": false, "nearest_neighbours_Å": {"Pt–Sn": 2.54, "Y–Pt": 3.42}, "neighbours": {"Y": "4 Pt at 3.42 Å and 10 Sn at 3.43 to 3.57 Å", "Pt": "5 Sn (1 at 2.54, 2 at 2.63 and 2 at 2.68 Å) and 4 Y at 3.42 Å", "Sn1": "2 Pt at 2.63 Å, 5 Sn (1 at 2.83 and 4 at 3.19 Å) and 2 Y at 3.49 Å", "Sn2": "2 Pt at 2.68 Å, 5 Sn (1 at 2.88 and 4 at 3.19 Å) and 2 Y at 3.43 Å", "Sn3": "1 Pt at 2.54 Å, 2 Sn at 2.73 Å and 6 Y (4 at 3.45 and 2 at 3.57 Å)"}, "lowest_mixture_of_other_formulas": [{"formula": "YPtSn", "space_group": "P-62m", "share_of_atoms": 0.6, "formation_energy_eV_per_atom": -1.183, "structure_is_by_analogy": true}, {"formula": "Sn", "share_of_atoms": 0.4}], "energy_above_that_mixture_meV_per_atom": 123}, "structure": {"cell": {"a": 4.585, "b": 24.437, "c": 4.434}, "sites": [["Y", "4i", 0, 0.1657, 0], ["Pt", "4j", 0, 0.3843, 0.5], ["Sn", "4i", 0, 0.4421, 0], ["Sn", "4j", 0, 0.0589, 0.5], ["Sn", "4j", 0, 0.2805, 0.5]], "relaxed_in": "r²SCAN", "before_relaxation": {"source": "a guess, made by putting other elements into a known structure and scaling its cell", "space_group": "Cmmm", "cell": {"a": 4.539, "b": 24.345, "c": 4.453}, "sites": [["Y", "4i", 0, 0.167, 0], ["Pt", "4j", 0, 0.3857, 0.5], ["Sn", "4i", 0, 0.4423, 0], ["Sn", "4j", 0, 0.058, 0.5], ["Sn", "4j", 0, 0.2817, 0.5]]}}, "notes_on_the_results": {"notes": ["No lower state came from starting with parallel or opposed spins."]}, "run_times": {"relaxation_and_ground_state": ["The learned potential PET-MAD, first guess at the structure, which DFT may not use (10 atoms): 11 s on 4 vCPUs (AMD EPYC).", "Our DFT code, r²SCAN single point, 8 runs (10 atoms): from 16 s (128 k-points, light settings) to 60 s (128 k-points, spin-polarised, light settings) on 4 vCPUs (Intel Xeon), summing to 4.5 min.", "Our DFT code, r²SCAN single point, 4 runs (20 atoms, spin-polarised, light settings): from 10 s (64 k-points) to 39 s (98 k-points) on 16 vCPUs, summing to 1.7 min.", "Our DFT code, r²SCAN relaxation (10 atoms, 144 k-points, 5 steps): 7 s on 16 vCPUs (AMD EPYC).", "Our DFT code, r²SCAN single point with band energies (10 atoms, 243 k-points, bands at 182 k-points): 20 s on 16 vCPUs (Intel Xeon).", "Our DFT code, r²SCAN single point with density of states (10 atoms, 100 k-points, 800-point k-mesh for the density of states): 14 s on 16 vCPUs (Intel Xeon).", "Our DFT code, r²SCAN+SOC single point with density of states (10 atoms, 100 k-points, 800-point k-mesh for the density of states): 23 s on 16 vCPUs (AMD EPYC).", "Together these used 63 vCPU-minutes."]}}